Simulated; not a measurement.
{"formula": "CuScSe2", "space_group": "P2/m", "property": "spin–orbit splittings at the band edges", "method": {"name": "r²SCAN with spin–orbit coupling", "program": "dft", "known_error": "In our tests on 11 semiconductors with no atom heavier than tellurium, r²SCAN's split-off energies were typically 5% under the measured ones (in Carrier and Wei, arXiv:cond-mat/0403409), while its gaps are usually too narrow, and its spin splittings have had only one test against measurement (Sakano et al., arXiv:1205.3005)."}, "notes": ["The bands, and so the gap, were made self-consistent with spin–orbit coupling, with no atom moved.", "The crystal has an inversion, which with time reversal keeps every level twofold, so no band's spins are split.", "Coordinates of k are in the reciprocal axes of the conventional cell.", "The remaining notes are on the crystal's structure and ground state.", "r²SCAN puts Cu's and Ag's filled d levels too high, so such a compound's gap is typically 0.6 to 1.1 eV too narrow, and can close."], "structure": {"cell": {"a": 6.34, "b": 3.901, "c": 6.736, "beta": 90.83}, "sites": [["Cu", "2m", 0.3775, 0, 0.3372], ["Sc", "1a", 0, 0, 0], ["Sc", "1f", 0, 0.5, 0.5], ["Se", "2m", 0.2399, 0, 0.6738], ["Se", "2n", 0.2449, 0.5, 0.1649]], "relaxed_in": "r²SCAN", "starting_structure": "a calculated one from the Alexandria database"}, "values": {"r²SCAN_gap_without_the_coupling_eV": 0.61, "r²SCAN_gap_with_the_coupling_eV": 0.55, "valence_top_at": "Γ", "conduction_bottom_at": "zone-boundary point k = (0.5, 0.5, −0.5)", "valence_split_off_energy_eV": 0.25, "valence_spin_splitting_meV": 0, "valence_spin_splitting_coefficient_α_eV_Å": 0, "conduction_spin_splitting_meV": 0, "conduction_spin_splitting_coefficient_α_eV_Å": 0}, "ground_state": {"method": "r²SCAN", "program": "dft", "energy_above_hull_meV_per_atom": 8, "magnetic_order": "none"}, "notes_on_the_results": {"notes": ["Without the coupling, the valence edge at Γ has three levels within 87 meV. With it, the second pair of levels there lies 55 meV lower than the first, and the third 283 meV lower. That fits one threefold level which the crystal field has split, with a split-off energy of 247 meV, though the levels' orbitals weren't examined.", "Without the coupling, the conduction edge isn't a threefold level that lies clear of the other bands, so it gets no split-off energy.", "The remaining notes are on the crystal's structure and ground state.", "The crystal lies 8 meV per atom above another structure of this formula, one from the Materials Project in space group C2/m."]}, "run_times": {"this_property": ["r²SCAN+SOC single point with band energies (8 atoms, 90 k-points, with a search for the band edges over many further k-points): 13 s on 16 vCPUs (AMD EPYC)."]}}